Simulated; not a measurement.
{"formula": "GdPdSbO6", "space_group": "P312", "property": "relaxed structure and formation energy", "method": {"name": "r²SCAN", "program": "dft", "known_error": "On oxides and halides in our tests, it missed measured formation enthalpies by 0.07 eV per atom and volumes by 1% on average. Its competing phases and elements may have used any of our builds. Put on one zero, their energies agreed within 0.13 meV per atom in nine of ten, but about one magnetic run in fifty ended in another state."}, "notes": ["A learned potential took the relaxation's first steps, and DFT finished it. No distortion of lower symmetry was looked for, except any that an order of spins or orbitals brings, so the crystal may be unstable against one.", "The values with spin–orbit coupling rest on a further run, with no atom moved and the spins started along c. All the others leave it out.", "The hull is built from a list of measured and predicted phases of these elements, in the same method. Most of those were relaxed by a learned potential and then loosely by DFT, which in a few left the potential's cell as it was.", "In our tests the cohesive energies of 22 transition metals missed by 0.4 eV per atom on average, and a compound carries its elements' errors in proportion.", "Our list of phases has no other structure of this formula, so none was compared.", "The gap in r²SCAN is typically 20 to 30% too narrow, by our tests.", "r²SCAN can choose the wrong magnetic order, or give one to a crystal that really has none."], "caution": "Some of these results are doubtful; see the notes after them.", "values": {"formation_energy_eV_per_atom": -1.88, "energy_above_hull_meV_per_atom": 0, "cohesive_energy_eV_per_atom": 4.96, "band_gap_eV": 2.1, "gap_is_direct": false, "least_direct_gap_eV": 2.22, "density_g_per_cm3": 6.87, "volume_Å3_per_atom": 12.92, "magnetic_order": "ferromagnetic", "kind_of_order_is_decided_in_this_method": false, "net_moment_μB_per_formula_unit": 7.0, "formation_energy_with_spin_orbit_eV_per_atom": -1.877, "band_gap_with_spin_orbit_eV": 2.09, "dimensions_of_bonding": 3, "is_polar": false, "nearest_neighbours_Å": {"Sb–O": 1.99, "Pd–O": 2.0, "Gd–O": 2.33}, "neighbours": {"Gd": "6 O at 2.33 Å [GdO₆ octahedron]", "Pd": "6 O at 2.00 Å [PdO₆ octahedron, angles 82 to 93°]", "Sb": "6 O at 1.99 Å [SbO₆ octahedron, angles 83 to 93°]", "O": "1 Sb at 1.99 Å, 1 Pd at 2.00 Å (Sb–O–Pd 98°) and 1 Gd at 2.33 Å"}, "shortest_distances_of_other_pairs_Å": {"Pd–Sb": 3.0, "Gd–Pd": 3.9, "Gd–Sb": 3.9}, "lowest_mixture_of_other_formulas": [{"formula": "GdSbO4", "space_group": "P2_1/c", "share_of_atoms": 0.667, "formation_energy_eV_per_atom": -2.573, "structure_is_by_analogy": true}, {"formula": "PdO2", "space_group": "Pnnm", "share_of_atoms": 0.333, "formation_energy_eV_per_atom": -0.449, "structure_is_by_analogy": true}], "energy_above_that_mixture_meV_per_atom": -14}, "structure": {"cell": {"a": 5.199, "c": 4.969}, "sites": [["Gd", "1a", 0, 0, 0], ["Pd", "1d", "1/3", "2/3", 0.5], ["Sb", "1f", "2/3", "1/3", 0.5], ["O", "6l", 0.3607, 0.0015, 0.28]], "relaxed_in": "r²SCAN", "before_relaxation": {"source": "a guess, made by putting other elements into another crystal's structure, and relaxing or resizing it with learned potentials", "space_group": "P312", "cell": {"a": 5.191, "c": 4.97}, "sites": [["Gd", "1a", 0, 0, 0], ["Pd", "1d", "1/3", "2/3", 0.5], ["Sb", "1f", "2/3", "1/3", 0.5], ["O", "6l", 0.3599, 0.0013, 0.2796]]}}, "notes_on_the_results": {"notes": ["The lowest orders that were compared lie within 1 meV per magnetic atom of each other, so in this method the crystal would order only below about 10 K, if at all, unless other pairs of spins couple more strongly.", "Through its 6 O, Gd shares corners with 6 Pd and 6 Sb. Through its 6 O, Pd shares edges with 3 Sb, and corners with 6 Gd. Through its 6 O, Sb shares edges with 3 Pd, and corners with 6 Gd.", "The formation energy is relative to ferromagnetic hcp Gd, fcc Pd (ferromagnetic in r²SCAN, unlike the real metal; the moments lower that metal by about 10 meV per Pd atom), rhombohedral Sb and O₂ molecules.", "The relaxed crystal is itself among the listed phases, one built by analogy with a form of LaTiSbO₆.", "The magnetic order is undecided, since the lowest states are too close to rank with confidence.", "The band gap is indirect, from M to a point near k = (0.33, 0.33, 0.21). Both edges of the gap belong to the majority spin. The least direct gap within one spin lies at a point near k = (0.33, 0.33, 0.06). Here k is in the reciprocal axes of the conventional cell."]}, "run_times": {"relaxation_and_ground_state": ["The learned potential PET-OMat, first guess at the structure, which DFT may not use (9 atoms): 12 s on 4 vCPUs (AMD EPYC).", "r²SCAN single point, 7 runs (spin-polarised): from 13 s (9 atoms, 4×4×4 k-mesh, light settings) to 33 s (9 atoms, 384 k-points) on 4 vCPUs, summing to 2.1 min.", "r²SCAN single point, 2 runs (spin-polarised): 12 s (36 atoms, 16 k-points, light settings) and 22 s (18 atoms, 192 k-points) on 16 vCPUs (AMD EPYC).", "r²SCAN relaxation (9 atoms, 96 k-points, spin-polarised, 5 steps): 24 s on 4 vCPUs (Intel Xeon).", "r²SCAN single point with band energies, 2 runs (9 atoms, 384 k-points, spin-polarised): 10 s (bands at 83 k-points) and 12 s (bands at 72 k-points) on 16 vCPUs (AMD EPYC).", "r²SCAN single point with band energies, 2 runs (9 atoms, spin-polarised): 15 s (4×4×4 k-mesh, bands at 15 k-points) and 50 s (384 k-points, bands at 33 k-points) on 4 vCPUs (Intel Xeon).", "r²SCAN+SOC single point with band energies (9 atoms, 4×4×4 k-mesh, bands at 15 k-points): 31 s on 4 vCPUs (Intel Xeon).", "Together these used 32 vCPU-minutes."]}}